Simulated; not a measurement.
{"series": "Ions by the loss of Et from MEtF, in the gas", "what_changes": "the central atom, M", "about": "These values are gathered from the members' own records, and the series may have further members that aren't given here. A pair of members is compared in the methods that have both. The methods disagree on it if two put it in opposite orders, each by more than any stated margin, and it's otherwise too close to tell if one is within that margin. Signs are counted likewise. A percentage is null where the mean size is within the margin. Agreement between methods doesn't show that they're right.", "quantities": [{"quantity": "the threshold at 0 K of dissociative attachment, with the electron on what is lost, in eV", "methods_and_checks": ["A threshold is the least energy that an electron has to bring for the parts at rest, with no barrier or resonance calculated, and a negative one means that the step gives out energy. Single points in PySCF, in a triple-zeta basis with diffuse functions (quadruple zeta for CCSD(T)), on ωB97X-D3(BJ) structures, with a shared spin–orbit shift and, unless the value is vertical, zero-point energy. A member may never have been made. Each ion has the lowest form that any start reached. Other isomers weren't searched for, and may lie lower. Thresholds of attachment aren't checked against measurements."], "members": [{"member": "e⁻ + ZnEtF → ZnF + C2H5⁻", "ωB97M-V": 3.25, "PBE0-D3(BJ)": 3.27, "r²SCAN-D4": 3.23, "B2GP-PLYP-D3(BJ)": 3.28, "CCSD(T)": 3.36}, {"member": "e⁻ + SiEtF → SiF + C2H5⁻", "ωB97M-V": 3.32, "PBE0-D3(BJ)": 3.3, "r²SCAN-D4": 3.21, "B2GP-PLYP-D3(BJ)": 3.28, "CCSD(T)": 3.25}, {"member": "e⁻ + SeEtF → SeF + C2H5⁻", "ωB97M-V": 2.91, "PBE0-D3(BJ)": 3.04, "r²SCAN-D4": 2.96, "B2GP-PLYP-D3(BJ)": 2.96, "CCSD(T)": 2.92}, {"member": "e⁻ + TeEtF → TeF + C2H5⁻", "ωB97M-V": 2.45, "PBE0-D3(BJ)": 2.6, "r²SCAN-D4": 2.49, "B2GP-PLYP-D3(BJ)": 2.53, "CCSD(T)": 2.46}], "agreement": {"margin": 0.05, "all methods": {"on_each_member's_sign": {"agree": 4, "disagree": 0}, "on_each_pair's_order": {"agree": 5, "disagree": 1}}, "PBE0-D3(BJ) against ωB97M-V": {"on_each_member's_sign": {"agree": 4, "disagree": 0}, "on_each_pair's_order": {"agree": 5, "disagree": 0, "too_close_to_tell": 1}, "mean_difference": 0.07, "mean_absolute_difference_as_percent_of_the_mean_size": 2.7, "mean_absolute_difference_in_changes_between_members_as_percent_of_their_mean_size": 21.0}, "r²SCAN-D4 against ωB97M-V": {"on_each_member's_sign": {"agree": 4, "disagree": 0}, "on_each_pair's_order": {"agree": 5, "disagree": 0, "too_close_to_tell": 1}, "mean_difference": -0.01, "mean_absolute_difference_as_percent_of_the_mean_size": 1.8, "mean_absolute_difference_in_changes_between_members_as_percent_of_their_mean_size": 18.3}, "B2GP-PLYP-D3(BJ) against ωB97M-V": {"on_each_member's_sign": {"agree": 4, "disagree": 0}, "on_each_pair's_order": {"agree": 5, "disagree": 0, "too_close_to_tell": 1}, "mean_difference": 0.03, "mean_absolute_difference_as_percent_of_the_mean_size": 1.7, "mean_absolute_difference_in_changes_between_members_as_percent_of_their_mean_size": 12.9}, "CCSD(T) against ωB97M-V": {"on_each_member's_sign": {"agree": 4, "disagree": 0}, "on_each_pair's_order": {"agree": 5, "disagree": 1}, "mean_difference": 0.015, "mean_absolute_difference_as_percent_of_the_mean_size": 1.7, "mean_absolute_difference_in_changes_between_members_as_percent_of_their_mean_size": 18.3}}}, {"quantity": "the threshold at 0 K of dissociative ionisation, in eV", "methods_and_checks": ["A threshold is the least energy that an electron has to bring for the parts at rest, with no barrier or resonance calculated, and a negative one means that the step gives out energy. Single points in PySCF, in a triple-zeta basis with diffuse functions (quadruple zeta for CCSD(T)), on ωB97X-D3(BJ) structures, with a shared spin–orbit shift and, unless the value is vertical, zero-point energy. A member may never have been made. Each ion has the lowest form that any start reached. Other isomers weren't searched for, and may lie lower. The check that follows covers only the members that are marked as within it. On 16 measured thresholds of dissociative ionisation (of halomethanes, three hydrides and three carbonyls), ωB97M-V is off by a mean of 0.25 eV (2.1%), which passes the limit of 3% that was set beforehand, as do its trends."], "members": [{"member": "e⁻ + ZnEtF → ZnF⁺ + C2H5 + 2 e⁻", "ωB97M-V": 12.39, "PBE0-D3(BJ)": 12.38, "r²SCAN-D4": 12.45, "B2GP-PLYP-D3(BJ)": 12.38, "CCSD(T)": 12.48}, {"member": "e⁻ + SiEtF → SiF⁺ + C2H5 + 2 e⁻", "ωB97M-V": 10.24, "PBE0-D3(BJ)": 10.43, "r²SCAN-D4": 10.33, "B2GP-PLYP-D3(BJ)": 10.28, "CCSD(T)": 10.38}, {"member": "e⁻ + SeEtF → SeF⁺ + C2H5 + 2 e⁻", "ωB97M-V": 12.46, "PBE0-D3(BJ)": 12.42, "r²SCAN-D4": 12.25, "B2GP-PLYP-D3(BJ)": 12.37, "CCSD(T)": 12.47}, {"member": "e⁻ + TeEtF → TeF⁺ + C2H5 + 2 e⁻", "ωB97M-V": 11.4, "PBE0-D3(BJ)": 11.36, "r²SCAN-D4": 11.15, "B2GP-PLYP-D3(BJ)": 11.3, "CCSD(T)": 11.36}], "agreement": {"margin": 0.05, "all methods": {"on_each_member's_sign": {"agree": 4, "disagree": 0}, "on_each_pair's_order": {"agree": 5, "disagree": 1}}, "PBE0-D3(BJ) against ωB97M-V": {"on_each_member's_sign": {"agree": 4, "disagree": 0}, "on_each_pair's_order": {"agree": 5, "disagree": 0, "too_close_to_tell": 1}, "mean_difference": 0.025, "mean_absolute_difference_as_percent_of_the_mean_size": 0.6, "mean_absolute_difference_in_changes_between_members_as_percent_of_their_mean_size": 9.4}, "r²SCAN-D4 against ωB97M-V": {"on_each_member's_sign": {"agree": 4, "disagree": 0}, "on_each_pair's_order": {"agree": 5, "disagree": 1}, "mean_difference": -0.0775, "mean_absolute_difference_as_percent_of_the_mean_size": 1.3, "mean_absolute_difference_in_changes_between_members_as_percent_of_their_mean_size": 16.9}, "B2GP-PLYP-D3(BJ) against ωB97M-V": {"on_each_member's_sign": {"agree": 4, "disagree": 0}, "on_each_pair's_order": {"agree": 5, "disagree": 0, "too_close_to_tell": 1}, "mean_difference": -0.04, "mean_absolute_difference_as_percent_of_the_mean_size": 0.5, "mean_absolute_difference_in_changes_between_members_as_percent_of_their_mean_size": 6.5}, "CCSD(T) against ωB97M-V": {"on_each_member's_sign": {"agree": 4, "disagree": 0}, "on_each_pair's_order": {"agree": 5, "disagree": 0, "too_close_to_tell": 1}, "mean_difference": 0.05, "mean_absolute_difference_as_percent_of_the_mean_size": 0.6, "mean_absolute_difference_in_changes_between_members_as_percent_of_their_mean_size": 8.1}}}, {"quantity": "the threshold at 0 K of dissociative attachment, with the electron on what remains, in eV", "methods_and_checks": ["A threshold is the least energy that an electron has to bring for the parts at rest, with no barrier or resonance calculated, and a negative one means that the step gives out energy. Single points in PySCF, in a triple-zeta basis with diffuse functions (quadruple zeta for CCSD(T)), on ωB97X-D3(BJ) structures, with a shared spin–orbit shift and, unless the value is vertical, zero-point energy. A member may never have been made. Each ion has the lowest form that any start reached. Other isomers weren't searched for, and may lie lower. Thresholds of attachment aren't checked against measurements."], "members": [{"member": "e⁻ + ZnEtF → ZnF⁻ + C2H5", "ωB97M-V": 1.04, "PBE0-D3(BJ)": 1.0, "r²SCAN-D4": 0.92, "B2GP-PLYP-D3(BJ)": 1.04, "CCSD(T)": 1.19}, {"member": "e⁻ + SiEtF → SiF⁻ + C2H5", "ωB97M-V": 2.34, "PBE0-D3(BJ)": 1.96, "r²SCAN-D4": 1.74, "B2GP-PLYP-D3(BJ)": 2.18, "CCSD(T)": 2.2}, {"member": "e⁻ + SeEtF → SeF⁻ + C2H5", "ωB97M-V": 0.46, "PBE0-D3(BJ)": 0.48, "r²SCAN-D4": 0.35, "B2GP-PLYP-D3(BJ)": 0.44, "CCSD(T)": 0.46}, {"member": "e⁻ + TeEtF → TeF⁻ + C2H5", "ωB97M-V": 0.1, "PBE0-D3(BJ)": 0.12, "r²SCAN-D4": -0.02, "B2GP-PLYP-D3(BJ)": 0.12, "CCSD(T)": 0.11}], "agreement": {"margin": 0.05, "all methods": {"on_each_member's_sign": {"agree": 3, "disagree": 0, "too_close_to_tell": 1}, "on_each_pair's_order": {"agree": 6, "disagree": 0}}, "PBE0-D3(BJ) against ωB97M-V": {"on_each_member's_sign": {"agree": 4, "disagree": 0}, "on_each_pair's_order": {"agree": 6, "disagree": 0}, "mean_difference": -0.095, "mean_absolute_difference_as_percent_of_the_mean_size": 11.7, "mean_absolute_difference_in_changes_between_members_as_percent_of_their_mean_size": 17.3}, "r²SCAN-D4 against ωB97M-V": {"on_each_member's_sign": {"agree": 3, "disagree": 0, "too_close_to_tell": 1}, "on_each_pair's_order": {"agree": 6, "disagree": 0}, "mean_difference": -0.237, "mean_absolute_difference_as_percent_of_the_mean_size": 24.1, "mean_absolute_difference_in_changes_between_members_as_percent_of_their_mean_size": 20.1}, "B2GP-PLYP-D3(BJ) against ωB97M-V": {"on_each_member's_sign": {"agree": 4, "disagree": 0}, "on_each_pair's_order": {"agree": 6, "disagree": 0}, "mean_difference": -0.04, "mean_absolute_difference_as_percent_of_the_mean_size": 5.1, "mean_absolute_difference_in_changes_between_members_as_percent_of_their_mean_size": 7.7}, "CCSD(T) against ωB97M-V": {"on_each_member's_sign": {"agree": 4, "disagree": 0}, "on_each_pair's_order": {"agree": 6, "disagree": 0}, "mean_difference": 0.005, "mean_absolute_difference_as_percent_of_the_mean_size": 7.6, "mean_absolute_difference_in_changes_between_members_as_percent_of_their_mean_size": 12.1}}}]}